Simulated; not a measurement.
{"formula": "NpRh3H", "space_group": "Pm-3m", "property": "Bader charges", "method": {"name": "r²SCAN, with Bader's analysis of the density", "program": "our DFT code", "known_error": "In our tests on over 100 crystals, our DFT code's and VASP's mean charges of an element differed by 0.01 e in the median, and by about 0.3 e at most, in perchlorates, where our DFT code's match a calculation with all the electrons."}, "notes": ["A Bader charge is not an oxidation state: in a salt it's usually smaller, and in an alloy it also counts how the atoms share the space.", "Our own script averages the atoms' charges, and gives any maximum of the density on a bond between two like atoms of a non-metal or metalloid to those atoms.", "The values leave out spin–orbit coupling.", "The remaining notes are on the crystal's structure and ground state.", "A partly filled 5f shell has several states in r²SCAN, and a calculation can end in one that is up to 0.1 eV per atom above the lowest, with another gap and another ranking of the magnetic orders. In our tests, r²SCAN's volumes for metals with moments on uranium, plutonium or americium ran from 6% too small to 15% too large.", "The ground state's moments on neptunium are the spins alone, without the orbital moments that spin–orbit coupling brings. The real moments on neptunium, and their order, may be quite different, and in many such metals they vanish.", "DFT can miss strong correlation in the 5f bands of neptunium, so the real states at the Fermi level may be quite different.", "r²SCAN can give a metal moments that are too large, or that the real one lacks, and can choose the wrong order."], "caution": "Some of these results are doubtful; see the notes after them.", "structure": {"cell": {"a": 4.07}, "sites": [["Np", "1a", 0, 0, 0], ["Rh", "3c", 0, 0.5, 0.5], ["H", "1b", 0.5, 0.5, 0.5]], "relaxed_in": "r²SCAN", "starting_structure": "a calculated one from the Alexandria database"}, "values": {"mean_charges_e": null}, "ground_state": {"method": "r²SCAN", "program": "our DFT code", "energy_above_hull_meV_per_atom": 0, "magnetic_order": "antiferromagnetic", "kind_of_order_is_decided_in_this_method": false}, "notes_on_the_results": {"notes": ["A run for this analysis departs from the ground state's: the energy differs by over 25 meV per atom and a moment differs by 0.36 μB. So one of the two isn't converged, or they are in different states. For that reason its figures, which follow, don't count as the crystal's values.", "Bader charges, in e, as each element's mean: Np +1.42, Rh −0.43 and H −0.13.", "The atoms' regions have mean volumes, in Å³, of: Np 17.1, Rh 15.8 and H 2.9.", "The remaining notes are on the crystal's structure and ground state.", "In its magnetic order, a distortion strains the crystal by up to 0.2%, which is averaged out in the structure that is given.", "Its orders lie further apart than couplings of spins could put them, mostly by their fillings of the 5f orbitals, so the order is in doubt."]}, "run_times": {"this_property": ["Our DFT code, r²SCAN single point with Bader charges (10 atoms, 648 k-points, spin-polarised): 5.1 min on 4 vCPUs (Intel Xeon)."]}}